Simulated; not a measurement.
{"formula": "Ca2NbO4", "space_group": "Pbam", "property": "band gap under pressure", "method": {"name": "r²SCAN, from cells of slightly less and more volume with the shape and atoms relaxed, at 0 K", "program": "dft", "known_error": "In our tests of r²SCAN on nine mostly stiff crystals without moments, the gap's dE/d ln V was on average 1.0 eV from the measured one and its dE/dP 7 meV per GPa, though a soft crystal's error per GPa can be many times that."}, "caution": "Some of these results are doubtful; see the notes after them.", "values": {"gap_slope_with_pressure_meV_per_GPa": 2.4, "gap_slope_with_log_volume_eV": -0.35, "least_direct_gap_slope_with_log_volume_eV": -0.01, "hydrostatic_bulk_modulus_GPa": 142}, "structure": {"cell": {"a": 5.793, "b": 9.715, "c": 6.298}, "sites": [["Ca", "4g", 0.078, 0.6792, 0], ["Ca", "4h", 0.0735, 0.6749, 0.5], ["Nb", "4e", 0, 0, 0.2292], ["O", "4g", 0.2463, 0.4497, 0], ["O", "4h", 0.2258, 0.955, 0.5], ["O", "8i", 0.1234, 0.1893, 0.2467]], "relaxed_in": "r²SCAN", "starting_structure": "a calculated one from the Alexandria database"}, "ground_state": {"method": "r²SCAN", "program": "dft", "energy_above_hull_meV_per_atom": 71, "band_gap_eV": 0.96, "magnetic_order": "none"}, "notes_on_the_results": {"notes": ["With 2% less and more volume (steps of 0.02 in ln V), and the shape and atoms relaxed, the pressure changes by +2.96 and −2.72 GPa, which is a bulk modulus of 142 GPa. Each 1% of volume changes a by 0.24%, b by 0.40% and c by 0.36%.", "The r²SCAN gap changes by +7 meV when squeezed and by −7 meV when stretched, so dE/d ln V is −0.35 eV and dE/dP is 2.4 meV per GPa.", "The least direct gap changes by 0 meV when squeezed and by −1 meV when stretched, so its dE/d ln V is −0.01 eV and its dE/dP is 0.1 meV per GPa.", "A slope of under 1 eV in the volume is within the method's error, so even its sign is unsure.", "The remaining notes are on the crystal's structure and ground state.", "The crystal's relaxation began in space group Pbam with 14 atoms in the primitive cell, and didn't keep that symmetry.", "At its size, the gap in r²SCAN is typically 20 to 40% too narrow, by our tests, and can be under half the real one."]}, "run_times": {"this_property": ["r²SCAN relaxation in a fixed cell, 6 runs (28 atoms, 120 k-points): from 89 s (4 steps) to 6.9 min (6 steps) on 4 vCPUs (Intel Xeon), summing to 21 min.", "r²SCAN single point with band energies, 3 runs (28 atoms, 72 k-points, bands at 78 k-points): 2.6 to 3.3 min each on 4 vCPUs (Intel Xeon), summing to 9.2 min.", "Together these used 2.0 vCPU-hours."]}}